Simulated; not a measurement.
{"formula": "AgInS2", "space_group": "I-42d", "property": "point defect", "of": {"defect": "F on S's site"}, "method": {"name": "r²SCAN supercell at one k-point, searched from several starting structures in PBEsol, corrected for its size, and set against HSE06's band edges, with the energies of the states that are stable or nearly so from a larger supercell of 96 atoms", "program": "VASP 6.6.1, with our DFT code for the band edges and the permittivity, and pydefect 0.10.1 for the correction", "known_error": "Twenty donors' levels were 0.15 eV from measured ones on average, but the seven deeper than 0.1 eV were 0.4 off and the worst 1.4; formation energies were 0.5 eV off for Schottky and Frenkel pairs, nearly all in halides, and a like calculation of neutral oxygen vacancies was 0.8 eV off; those tests had no larger supercell."}, "notes": ["Charges from +1 to −1 were calculated, in a supercell of 48 atoms whose images lie 10.9 Å apart. There, at one mean-value k-point, away from Γ, VASP relaxed eleven defect structures with PBEsol, and then, with r²SCAN, the best at each charge that the defect held. A relaxation stops, often at its first step in the second functional, once it is predicted to gain under 4 meV more in the first or 8 meV in the second, and that gain is counted. One that runs out of steps may have up to 50 meV left. The size correction (after Kumagai and Oba) uses a static permittivity of 9.5 to 10.1 by axis.", "F₂ is taken as no richer than at 1000 K and 1 bar, and all else is at 0 K.", "Only the nearest neighbours are listed, so longer bonds may be left out.", "The remaining notes are on the crystal's structure and ground state.", "r²SCAN puts Cu's and Ag's filled d levels too high, so such a compound's gap is typically 0.6 to 1.1 eV too narrow, and can close."], "structure": {"cell": {"a": 5.897, "c": 11.328}, "sites": [["Ag", "4a", 0, 0, 0], ["In", "4b", 0, 0, 0.5], ["S", "8d", 0.2618, 0.25, 0.125]], "relaxed_in": "r²SCAN", "starting_structure": "a measured one from the Crystallography Open Database"}, "values": {"host_band_gap_eV": 1.47, "stable_charges": [1, 0], "transition_levels": [{"charges": "+1/0", "above_valence_band_eV": 1.44, "below_conduction_band_eV": 0.02, "kind": "shallow donor"}], "formation_energy_with_fermi_level_at_valence_band_top_eV": {"+1": 0.04, "0": 1.49, "-1": 3.05}, "formation_energy_with_fermi_level_in_mid_gap_eV": 0.77, "growth_for_these_energies": {"favours_the_defect": "most", "chemical_potentials_from_elements_at_0_K_eV": {"F": -3.43, "S": -0.69}, "in_equilibrium_with": ["elemental Ag", "solid AgIn₅S₈ from the Materials Project", "solid InF₃ from the Materials Project"]}}, "ground_state": {"method": "r²SCAN", "program": "our DFT code", "energy_above_hull_meV_per_atom": 0, "magnetic_order": "none"}, "notes_on_the_results": {"notes": ["Aligned by the mean electrostatic potential, HSE06's valence-band top lies 0.47 eV below r²SCAN's, and its conduction-band bottom 0.18 eV above r²SCAN's, whose gap is 0.81 eV with the supercell's settings. Unless it is said below, a deep level stays put while those edges move, so its depth changes by that edge's shift.", "With r²SCAN, VASP also relaxed the states that are stable or nearly so in a larger supercell, of 96 atoms whose images lie 13.7 Å apart, and corrected them likewise. That changed their energies by +0.01 eV at +1 and +0.08 eV at −1. The results include those changes, while the structures and any other state's energy are the first cell's. Counting from the valence-band top, the first cell alone gave (+1/0) shallow, about 0.022 eV from the conduction-band bottom by a hydrogen-like model.", "The level (+1/0) is shallow: no deeper state of its electron was found by a search that began in PBEsol, and a hydrogen-like model with a calculated band mass of 0.15 free-electron masses binds it by roughly 0.022 eV. No negative state was found to be stable in the gap (though the crossing (+1/−1) lies only 0.04 eV inside the conduction band).", "At a charge of +1, it has 2 In at 2.17 Å, where S had 2 In at 2.48 Å and 2 Ag at 2.56 Å (of which 2 Ag are now 3.66 Å away), and lies 0.8 Å off the site.", "At a charge of −1 it or the atoms near it can rearrange, but the best such structure that was found misses being stable by 0.10 eV where it comes nearest: it has 1 In at 2.15 Å and 2 Ag at 2.50 Å, where S had 2 In at 2.48 Å and 2 Ag at 2.56 Å (of which 1 In is now 3.14 Å away), and lies 1.1 Å off the site."]}, "run_times": {"this_property": ["Our DFT code, r²SCAN single point (8 atoms, 75 k-points): 8 s on 4 vCPUs (Intel Xeon).", "Our DFT code, HSE06 single point with band energies (8 atoms, 75 k-points, bands at 2 k-points): 42 s on 16 vCPUs (AMD EPYC).", "Our DFT code, r²SCAN single point with band energies (8 atoms, 5×5×5 k-mesh, bands at 4 k-points): 10 s on 4 vCPUs (AMD EPYC).", "Our DFT code, r²SCAN DFPT Γ-point phonons, permittivity and Born charges with their ground state (8 atoms, 147 k-points, further k-points of its own for the field's response): 46 s on 16 vCPUs (Intel Xeon).", "pydefect, finite-size charge corrections, 15 runs: 2 to 3 s each on 4 vCPUs, summing to 32 s.", "Its runs, timed or not, include those on the perfect crystal, and any on an element, but not those behind its hull of competing phases."]}}